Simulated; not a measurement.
{"guest": "Ti", "face": "Ru(10-10)", "about": "Ti in place of Ru, from the face inwards. That bears on whether it gathers at the face of a growing film of Ru, or is buried in it.", "method": "Plane-wave PAW DFT in VASP 6.6.1, with its usual datasets at 450 eV. rev-vdW-DF2 made the structures, from the proposals of the learned potential PET-MAD. RPBE, BEEF-vdW and r²SCAN+rVV10 are single points on those, with all lengths scaled to each one's own lattice. The face is an ideal one, in a small cell with no other defect, and energies are electronic unless they say otherwise. The slab is Ru60, 10.0 Å thick with its lowest 18 atoms held, in a cell of 0.69 nm² by 23.7 Å. Its k-mesh is 3×3 for structures and 4×4 shifted for energies, which are extrapolated from a Gaussian smearing of 0.2 eV, and have a dipole correction. The slab's runs have no spin, and each state was tested for a magnet from one start in rev-vdW-DF2. Against rev-vdW-DF2's, lengths are +0.9% in RPBE, +0.8% in BEEF-vdW, -0.3% in r²SCAN+rVV10. The guest is counted from solid Ti, and the atom that it replaces from solid Ru.", "search": "One Ru atom was replaced in each of 4 of its planes. At each site, PET-MAD relaxed 32 starts up to 1.5 Å off the site, and DFT the lowest one or two that stayed within 2.4 Å of it and left the other atoms on theirs. Any structure in which whole planes of the film had slid was set aside, even if lower, since these values are for the unfaulted film. The guest may be lower between the atoms, on top of the face, or where a neighbour has filled the site, none of which is sought here, and nor is any barrier.", "known_errors": ["Our check against measurements, mostly quoted ones, had only lone atoms in pure metals, with no halogen and only two on a lattice site. It added the interstitials' zero-point energies. For the deepest H's energy against the enthalpy of solution in the bulk, in 14 cases (H), rev-vdW-DF2 was off by a mean 0.11 eV (24% of their mean size), and by 21% in the changes between them, which met our mark. The first figure is 42% in RPBE, 52% in BEEF-vdW and 23% in r²SCAN+rVV10. For the face's state against the deepest, beside the enthalpy of segregation, in 15 cases (C, S, Si and H), rev-vdW-DF2 was off by a mean 0.29 eV (23% of their mean size), and by 56% in the changes between them, which missed our mark. The first figure is 25% in RPBE, 25% in BEEF-vdW and 30% in r²SCAN+rVV10. Those on a lattice site were off by 0.70 eV (50%) and 0.75 eV (79%), against measurements that we had marked beforehand as weak.", "In random samples, the differences between a case's states and tops moved by a mean 0.01 eV (1% of their mean size) and at most 0.10 eV, in 174 cases, with two more k-points each way in rev-vdW-DF2. Lone atoms' formation energies then moved by a mean 0.01 eV (1% of their mean size) and at most 0.14 eV, in 171 cases. The Bader charges' grid wasn't tested.", "Our DFT code, a second code with its own datasets, differed on the energies between states and tops by a mean 0.02 eV (1% of their mean size) and at most 0.14 eV, in 122 cases, and in r²SCAN+rVV10 by a mean 0.02 eV (1% of their mean size) and at most 0.15 eV, in 122 cases. It didn't repeat the formation energies.", "On lattice sites, a larger slab moved those differences in rev-vdW-DF2 by a mean 0.11 eV (13% of their mean size) and at most 0.53 eV, in 18 cases, and the formation energies by a mean 0.09 eV (5% of their mean size) and at most 0.59 eV, in 20 cases.", "Between the atoms, a larger slab moved those differences in rev-vdW-DF2 by a mean 0.08 eV (4% of their mean size) and at most 0.37 eV, in 9 cases, and the formation energies by a mean 0.05 eV (4% of their mean size) and at most 0.20 eV, in 9 cases.", "With three times the starts, on the same potential, 1 of 119 states and 1 of 15 tops were new or over 0.05 eV lower."], "sites": [{"site_under_the_outermost_atoms_Å": 0.0, "the_guest_lies": "in the site", "formation_energy_eV": {"rev-vdW-DF2": -1.71, "RPBE": -1.54, "BEEF-vdW": -1.57, "r²SCAN+rVV10": -1.8, "range": "0.26 eV, 16% of their mean size", "signs": "agree"}, "energy_over_that_at_4.6_Å_eV": {"rev-vdW-DF2": -0.61, "RPBE": -0.49, "BEEF-vdW": -0.47, "r²SCAN+rVV10": -0.65, "range": "0.18 eV, 32% of their mean size", "signs": "agree"}, "in_rev-vdW-DF2": {"move_off_the_site_Å": 0.1, "height_over_the_clean_face's_outermost_atoms_Å": 0.1, "nearest_neighbours_Å": {"Ru": [2.63, 2.63, 2.63, 2.63, 2.7, 2.7, 2.78, 2.78]}, "bader_charge_e": 1.19, "largest_move_of_a_film_atom_Å": 0.07, "it_and_its_neighbours_Å": "Ti 0.00 0.00 0.10; Ru -1.34 -2.12 -0.69; Ru 1.34 -2.12 -0.68; Ru -1.34 2.12 -0.69; Ru 1.34 2.12 -0.69; Ru -1.33 0.00 -2.25; Ru 1.34 0.00 -2.25; Ru -2.78 0.00 0.00; Ru 2.78 0.00 0.00"}}, {"site_under_the_outermost_atoms_Å": 0.7, "the_guest_lies": "in the site", "formation_energy_eV": {"rev-vdW-DF2": -1.58, "RPBE": -1.47, "BEEF-vdW": -1.52, "r²SCAN+rVV10": -1.68, "range": "0.21 eV, 13% of their mean size", "signs": "agree"}, "energy_over_that_at_4.6_Å_eV": {"rev-vdW-DF2": -0.48, "RPBE": -0.43, "BEEF-vdW": -0.43, "r²SCAN+rVV10": -0.52, "range": "0.09 eV, 19% of their mean size", "signs": "agree"}, "in_rev-vdW-DF2": {"move_off_the_site_Å": 0.04, "height_over_the_clean_face's_outermost_atoms_Å": -0.65, "nearest_neighbours_Å": {"Ru": [2.64, 2.64, 2.67, 2.67, 2.67, 2.67, 2.7, 2.7, 2.74, 2.74]}, "bader_charge_e": 1.23, "largest_move_of_a_film_atom_Å": 0.06, "it_and_its_neighbours_Å": "Ti 0.00 0.00 -0.65; Ru 0.00 2.12 -2.22; Ru 0.00 -2.12 -2.22; Ru -1.38 -2.18 0.02; Ru -1.38 2.18 0.02; Ru 1.38 -2.18 0.02; Ru 1.38 2.18 0.02; Ru -2.70 0.00 -0.68; Ru 2.70 0.00 -0.68; Ru 1.37 0.00 -3.02; Ru -1.37 0.00 -3.02"}}, {"site_under_the_outermost_atoms_Å": 3.0, "the_guest_lies": "in the site", "formation_energy_eV": {"rev-vdW-DF2": -1.33, "RPBE": -1.27, "BEEF-vdW": -1.34, "r²SCAN+rVV10": -1.43, "range": "0.16 eV, 12% of their mean size", "signs": "agree"}, "energy_over_that_at_4.6_Å_eV": {"rev-vdW-DF2": -0.23, "RPBE": -0.23, "BEEF-vdW": -0.24, "r²SCAN+rVV10": -0.27, "range": "0.04 eV, 16% of their mean size", "signs": "agree"}, "in_rev-vdW-DF2": {"move_off_the_site_Å": 0.02, "height_over_the_clean_face's_outermost_atoms_Å": -2.99, "nearest_neighbours_Å": {"Ru": [2.65, 2.65, 2.65, 2.65, 2.68, 2.68, 2.69, 2.69, 2.72, 2.72, 2.74, 2.74]}, "bader_charge_e": 1.28, "largest_move_of_a_film_atom_Å": 0.03, "it_and_its_neighbours_Å": "Ti 0.00 0.00 -2.99; Ru -1.35 -2.15 -2.23; Ru 1.35 -2.15 -2.23; Ru -1.35 2.15 -2.23; Ru 1.35 2.15 -2.23; Ru -1.34 0.00 -0.67; Ru 1.34 0.00 -0.67; Ru 0.00 -2.15 -4.60; Ru 0.00 2.15 -4.60; Ru -2.72 0.00 -3.01; Ru 2.72 0.00 -3.01; Ru 1.37 0.00 -5.36; Ru -1.37 0.00 -5.36"}}, {"site_under_the_outermost_atoms_Å": 4.6, "the_guest_lies": "in the site", "formation_energy_eV": {"rev-vdW-DF2": -1.1, "RPBE": -1.04, "BEEF-vdW": -1.09, "r²SCAN+rVV10": -1.16, "range": "0.12 eV, 11% of their mean size", "signs": "agree"}, "in_rev-vdW-DF2": {"move_off_the_site_Å": 0.0, "height_over_the_clean_face's_outermost_atoms_Å": -4.59, "nearest_neighbours_Å": {"Ru": [2.66, 2.66, 2.66, 2.66, 2.68, 2.68, 2.72, 2.72, 2.73, 2.73, 2.73, 2.73]}, "bader_charge_e": 1.28, "largest_move_of_a_film_atom_Å": 0.02, "it_and_its_neighbours_Å": "Ti 0.00 0.00 -4.59; Ru -1.36 -2.15 -5.37; Ru 1.36 -2.15 -5.37; Ru -1.36 2.15 -5.37; Ru 1.36 2.15 -5.37; Ru 0.00 -2.15 -2.99; Ru 0.00 2.15 -2.99; Ru -2.72 0.00 -4.58; Ru 2.72 0.00 -4.58; Ru 1.34 0.00 -6.96; Ru -1.34 0.00 -6.96; Ru 1.35 0.00 -2.21; Ru -1.35 0.00 -2.21"}}], "run_times": ["rev-vdW-DF2 single points on a crystal at several volumes in VASP, 2 runs (2 atoms): 370 to 539 s each on 16 vCPUs (AMD EPYC).", "RPBE single points on a crystal at several volumes in VASP, 2 runs (2 atoms): 45 to 63 s each on 16 vCPUs (AMD EPYC).", "BEEF-vdW single points on a crystal at several volumes in VASP, 2 runs (2 atoms): 384 to 542 s each on 16 vCPUs (AMD EPYC).", "r²SCAN+rVV10 single points on a crystal at several volumes in VASP, 2 runs (2 atoms): 132 to 160 s each on 16 vCPUs (AMD EPYC).", "a search with the learned potential PET-MAD, 5 runs (60 atoms): 34 to 61 s each on 16 vCPUs (AMD EPYC, Intel Xeon).", "rev-vdW-DF2 relaxation of a slab in VASP, with the learned potential PET-MAD choosing the steps, 6 runs (60 atoms): 1,178 to 1,793 s each on 16 vCPUs (AMD EPYC).", "rev-vdW-DF2 single point on a slab in VASP, with Bader's charges by critic2, 5 runs (60 atoms): 1,029 to 1,452 s each on 16 vCPUs (AMD EPYC, Intel Xeon).", "RPBE, BEEF-vdW and r²SCAN+rVV10 single points on a slab in VASP, 5 runs (60 atoms): 2,669 to 5,417 s each on 16 vCPUs (AMD EPYC, Intel Xeon).", "rev-vdW-DF2 test for spin in VASP, 5 runs (60 atoms): 1,815 to 5,496 s each on 16 vCPUs (AMD EPYC, Intel Xeon)."]}